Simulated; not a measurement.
{"formula": "Ca2RhIr3", "space_group": "R-3m", "property": "Bader charges", "method": {"name": "r²SCAN, with Bader's analysis of the density", "program": "our DFT code", "known_error": "In our tests on over 100 crystals, our DFT code's and VASP's mean charges of an element differed by 0.01 e in the median, and by about 0.3 e at most, in perchlorates, where our DFT code's match a calculation with all the electrons."}, "notes": ["A Bader charge is not an oxidation state: in a salt it's usually smaller, and in an alloy it also counts how the atoms share the space.", "Our own script averages the atoms' charges, and gives any maximum of the density on a bond between two like atoms of a non-metal or metalloid to those atoms.", "Electrons between the atoms, as in an electride, count as an atom's unless the density has a maximum there.", "The values leave out spin–orbit coupling."], "caution": "The crystal's structure or ground state is in some doubt; see the notes after the results.", "structure": {"cell": {"a": 5.279, "c": 13.226}, "sites": [["Ca", "6c", 0, 0, 0.3759], ["Rh", "3a", 0, 0, 0], ["Ir", "9d", 0.5, 0, 0.5]], "relaxed_in": "r²SCAN", "starting_structure": "a calculated one from the Alexandria database"}, "values": {"mean_charges_e": {"Ca": 1.37, "Rh": -0.52, "Ir": -0.74}, "mean_basin_volumes_Å3": {"Ca": 12.2, "Rh": 18.9, "Ir": 21.0}}, "ground_state": {"method": "r²SCAN", "program": "our DFT code", "energy_above_hull_meV_per_atom": 8, "magnetic_order": "antiferromagnetic", "kind_of_order_is_decided_in_this_method": false}, "notes_on_the_results": {"notes": ["The remaining notes are on the crystal's structure and ground state.", "The magnetic order is undecided, since the lowest states are too close to rank with confidence. DFT often gives a metal weak moments that the real one lacks, so this one's may not be real.", "Spin–orbit coupling takes the ground state's density of states at the Fermi level from 0.72 to 0.88 per eV per atom. So large a change may come from a sharp peak, and is then unreliable.", "The moments vanish in a run with spin–orbit coupling, so the magnetic order that is given may exist only without it."]}, "run_times": {"this_property": ["Our DFT code, r²SCAN single point with Bader charges (12 atoms, 512 k-points, spin-polarised): 23 s on 16 vCPUs (AMD EPYC)."]}}